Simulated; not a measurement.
{"formula": "BaAgAu", "space_group": "P-6m2", "property": "orbital make-up of the electronic states", "method": {"name": "r²SCAN, with Löwdin's projections of the states", "program": "our DFT code", "known_error": "In our tests on 61 crystals, our DFT code and VASP agreed within 0.05 eV on a centre and 1 point on a share nine times in ten, but another choice of orbitals often changes a share by 10 to 60% of itself, and typically moves a centre by 0.1 eV, or by 0.3 for an early metal's d and 0.7 for a metal's p."}, "notes": ["Our DFT code projects the states on free atoms' orbitals, made orthogonal by Löwdin's method, and our own script averages over energy, so counts and shares are approximate.", "A shell's centre is the mean energy of the middle 80% of its filled states, over all its element's atoms, and its marks are the means around their 10% and 90% points. Its count includes its share of the bonds, so a formally empty shell has one too.", "Energies are from the Fermi level, and states are counted down to −12 eV, or −17 for Ba 5p. A shell may have gaps between its marks, so its centre is a mean and needn't be a level. Weight in a distant band can pull a mark far out, and the centre too.", "Densities of states are of both spins, and are converged to about 5%, except beside narrow peaks and in dips. Those at the Fermi level are averaged over about 0.1 eV, so beside a steep edge they take in its tail.", "The empty d shell of Ba is projected on for the shares, and not for the counts.", "The d shell of Ba is wide enough to take in part of the neighbours' states, so its weight at the Fermi level can be too high.", "These states are calculated without spin–orbit coupling, which would split Au 5d and Ba 5p."], "caution": "Some of these results are doubtful; see the notes after them.", "structure": {"cell": {"a": 4.834, "c": 4.288}, "sites": [["Ba", "1a", 0, 0, 0], ["Ag", "1d", "1/3", "2/3", 0.5], ["Au", "1f", "2/3", "1/3", 0.5]], "relaxed_in": "r²SCAN", "starting_structure": "a calculated one from the Open Quantum Materials Database"}, "values": {"filled_shells": {"Ba 5p": {"electrons_per_atom": 6.0, "centre_eV": -14.17, "lower_mark_eV": -14.3, "upper_mark_eV": -14.0}, "Ag 4d": {"electrons_per_atom": 9.9, "centre_eV": -4.96, "lower_mark_eV": -5.8, "upper_mark_eV": -3.8}, "Au 5d": {"electrons_per_atom": 9.8, "centre_eV": -4.48, "lower_mark_eV": -5.6, "upper_mark_eV": -3.7}}, "states_at_the_fermi_level_per_eV_per_atom": 0.3, "mean_states_per_eV_per_atom_in_ranges_from_the_fermi_level": {"−1.5 to 0 eV": 0.26, "−0.3 to 0 eV": 0.23, "0 to 0.3 eV": 0.46, "0 to 1.5 eV": 0.74}, "shares_at_the_fermi_level_percent": {"Ba 5d": 43, "Au 5d": 3, "Ag 4d": 2, "the rest": 51}, "states_at_the_fermi_level_per_eV_per_atom_of_its_element": {"Ba 5d": 0.39, "Ag 4d": 0.022, "Au 5d": 0.031}}, "ground_state": {"method": "r²SCAN", "program": "our DFT code", "energy_above_hull_meV_per_atom": 0, "magnetic_order": "none"}, "notes_on_the_results": {"notes": ["Within 1.5 eV of the Fermi level the density of states, per eV and atom and averaged over about 0.1 eV, is highest (1.13) at +1.20 eV. Within 1.5 eV of the Fermi level it is lowest (0.19) at −0.25 eV.", "The rest of the states lies in shells that aren't named, such as most elements' outer s, or in no orbital, as between the atoms. At the Fermi level it is so large that the named shells are a poor description. Most metals' empty p shells aren't projected on, so their neighbours' counts and shares take in part of that weight."]}, "run_times": {"this_property": ["Our DFT code, r²SCAN single point with density of states, 2 runs (3 atoms, 648 k-points, 3,840-point k-mesh for the density of states): 32 s each on 4 vCPUs (AMD EPYC).", "Of these, the runs added for the analysis of the shells (methods run: r²SCAN) used 2.1 vCPU-minutes.", "Of these, the runs added for the analysis of the Fermi level (methods run: r²SCAN) used 2.1 vCPU-minutes.", "A calculation may also rest on runs that weren't added for it."]}}